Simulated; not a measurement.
{"formula": "Li2MgSi", "space_group": "P-43m", "property": "Seebeck coefficient against doping and temperature", "of": {"carriers": "electrons"}, "method": {"name": "Boltzmann equation at a constant relaxation time, on r²SCAN's bands with spin–orbit coupling", "program": "The DFT code and BoltzTraP2 26.3.1", "known_error": "In our tests on 18 doped crystals with gaps under 1 eV in r²SCAN, it missed 76 measured coefficients by 24 μV/K in the median, and nine in ten by under 100."}, "notes": ["BoltzTraP2 interpolated the bands from 303 k-points that symmetry leaves distinct, and misses further points near the edges by about 2 meV.", "Each mass is that of one parabolic band with as many electrons and the same conductivity or Seebeck coefficient. Those are of the electrons alone, and count the undoped crystal's own among them.", "While one sign of carrier conducts, the coefficient depends on how the relaxation time changes with energy, and not on its length. The second set of values has scattering in proportion to the density of states, which in doped crystals missed measurements by more, nearly always falling short, and sometimes had the wrong sign.", "The highest power factor is sought among the dopings of 10¹⁷ to 10²¹ per cm³ that give the coefficient the carriers' own sign, and leave the Fermi level within 0.5 eV of the gap.", "Doping only moves the Fermi level in the static crystal's bands, which is crude at 10²¹ per cm³. Phonon drag and polarons are left out, and whether the crystal can be so doped or so heated isn't calculated.", "The remaining notes are on the crystal's structure and ground state.", "A real form can lie above another if it is made at high pressure or temperature. DFT can also misrank two forms, as r²SCAN puts rutile above anatase, and hcp Co above bcc."], "caution": "Some of these results are doubtful; see the notes after them.", "values": {"net_doping_per_cm3": [1e+18, 1e+19, 1e+20, 1e+21], "seebeck_coefficient_microvolt_per_K": {"300 K": [-514, -324, -136, -32], "600 K": [81, -209, -204, -63], "900 K": [81, 25, -200, -94]}, "seebeck_coefficient_with_scattering_by_density_of_states_microvolt_per_K": {"300 K": [-489, -296, -112, -14], "600 K": [-113, -274, -172, -31], "900 K": [-66, -107, -186, -50]}, "conductivity_over_relaxation_time_1e18_per_ohm_m_s": {"300 K": [0.057, 0.57, 6.0, 57], "600 K": [0.66, 0.85, 6.0, 56], "900 K": [3.4, 3.4, 6.6, 56]}, "undoped_seebeck_coefficient_microvolt_per_K": {"300 K": 243, "600 K": 125, "900 K": 87}, "undoped_seebeck_coefficient_with_scattering_by_density_of_states_microvolt_per_K": {"300 K": -42, "600 K": -77, "900 K": -61}, "undoped_conductivity_over_relaxation_time_1e18_per_ohm_m_s": {"300 K": 0.0087, "600 K": 0.67, "900 K": 3.4}, "undoped_carriers_of_each_sign_per_cm3": {"300 K": 5.4e+16, "600 K": 4.5e+18, "900 K": 2.5e+19}, "fermi_level_above_the_conduction_band_bottom_eV": {"300 K": [-0.09, -0.03, 0.05, 0.32], "600 K": [-0.15, -0.11, 0.02, 0.31], "900 K": [-0.14, -0.13, -0.02, 0.3]}, "conductivity_mass_in_electron_masses": {"300 K": [0.5, 0.49, 0.47, 0.49], "600 K": [0.47, 0.47, 0.47, 0.5], "900 K": [0.48, 0.48, 0.48, 0.51]}, "seebeck_mass_in_electron_masses": {"300 K": [1.3, 1.2, 1.1, 1.1], "600 K": [1.1, 1.1, 1.1, 1.1], "900 K": [1.1, 1.1, 1.1, 1.1]}, "highest_power_factor_over_relaxation_time_1e10_W_per_m_K2_s": {"300 K": 11, "600 K": 28, "900 K": 50}, "doping_at_that_power_factor_per_cm3": {"300 K": 9e+19, "600 K": 2e+20, "900 K": 6e+20}, "seebeck_coefficient_at_that_power_factor_microvolt_per_K": {"300 K": -142, "600 K": -142, "900 K": -122}, "gap_of_these_bands_eV": 0.36}, "structure": {"cell": {"a": 6.348}, "sites": [["Li", "1a", 0, 0, 0], ["Li", "3d", 0.5, 0, 0], ["Li", "4e", 0.227, 0.227, 0.227], ["Mg", "1b", 0.5, 0.5, 0.5], ["Mg", "3c", 0, 0.5, 0.5], ["Si", "4e", 0.7526, 0.7526, 0.7526]], "relaxed_in": "r²SCAN", "starting_structure": "a calculated one from the Materials Project"}, "ground_state": {"method": "r²SCAN", "program": "dft", "energy_above_hull_meV_per_atom": 7, "magnetic_order": "none"}, "notes_on_the_results": {"notes": ["The undoped crystal's own electrons and holes change the coefficient by 10 μV/K or more up to 10¹⁹ per cm³ at 600 K and up to 10²⁰ at 900 K, and the second set's often at heavier doping and lower temperature too. Those values, of which some even have their sign reversed, hang on the gap, and on giving electrons and holes the same relaxation time. r²SCAN usually makes a gap too narrow. HSE06 gives these bands a gap of 0.49 eV.", "The bands have a gap of 0.36 eV, against a gap of 0.36 eV without spin–orbit coupling.", "Within 0.3 eV of their bottom, the conduction bands have minima at Γ (one valley, shared by 3 bands).", "The undoped values hang on the gap, and the coefficient above all on the assumption that electrons and holes have the same relaxation time. At 300, 600 and 900 K the two sets disagree even in its sign, so the bands alone don't settle it. At 300 K they hold only for a perfect crystal, since a real one's defects can outnumber so few carriers.", "The remaining notes are on the crystal's structure and ground state.", "The crystal lies 7 meV per atom above another structure of this formula, one from our own calculations in space group P6_3mc.", "In r²SCAN, a gap as narrow as this crystal's is often half the real one, or less."]}, "run_times": {"this_property": ["r²SCAN+SOC single point with band energies, 4 runs (16 atoms, 5×5×5 k-mesh): from 10 s (bands at 19 k-points) to 26 s (bands at 144 k-points) on 16 vCPUs (AMD EPYC), summing to 82 s.", "BoltzTraP2, band interpolation and Boltzmann transport (16 atoms, 24 bands, 303 irreducible k-points): 13 s on 4 vCPUs (AMD EPYC).", "BoltzTraP2, band interpolation and search for valleys (16 atoms, 24 bands, 303 irreducible k-points): 9 s on 4 vCPUs (AMD EPYC).", "Together these used 23 vCPU-minutes."]}}